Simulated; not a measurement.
{"subject": "A step of wet etching: the Si–Si bond of Si(OH)F–Si on an edge of a ten-atom cage cut from silicon and capped with H, as on a (100) face, attacked in water by OH⁻ with N(CH₃)₄⁺, with 3 further water molecules", "context": "The cluster is a free molecule that stands for one site of silicon, with no lattice to hold it. The etchant is met in concentrated TMAH. Clusters and etchants are crossed systematically, so this needn't be a workable etch, and one step's rate isn't a film's etch rate.", "cluster_smiles": "O[Si:1]1(F)[SiH]2[SiH2][SiH]3[SiH2][SiH]([SiH2]2)[SiH2][SiH:2]1[SiH2]3", "etchant_smiles": "[OH-:3].C[N+](C)(C)C", "numbered_atoms": "1 is the centre, 2 leaves it, and 3 or an atom like it attacks. Protons on N, O, S and halogens are free to move, so the names are of the starting forms.", "total_charge": 0, "method": {"search": "A learned potential (OrbMol-v2), with a correction for the solvent that we fitted to DFT, searched at random for the complexes, intermediates and saddles, with protons passing directly or by way of the other molecules. It kept only paths on which the named etchant breaks the named bond, though a water may bind the centre too, and which leave the cluster's other bonds whole. So an attack by another of the molecules, on another bond or on a capping group may be faster. Most of that search ran on a quicker network that we taught to copy the potential, which then refined the lowest. All structures are closed shells, so no path by way of radicals, or of the solid's own electrons and holes, was searched.", "structures_and_vibrations": "B3LYP-D4 in PySCF, in a C-PCM continuum of water with SMD's radii (but at least 2 Å for metals), then converged the lowest candidates, followed each saddle downhill to both its ends by relaxations in short steps, and gave the vibrations, by differences of its forces. Its basis is def2-SVP on H to F, and def2-TZVP on heavier atoms without the main groups' f functions, with diffuse functions on N, chalcogens and halogens. Every structure, vibration and energy here is from DFT or beyond. ", "energies": "Final energies are single points by PySCF, in the def2-TZVPD basis with density fitting, in SMD's continuum of water at 25 °C, with SMD18's radii for Br and I and at least 2 Å for each metal. Elements past Kr have def2's scalar-relativistic core potentials, and there is no other relativity, no spin–orbit coupling and no counterpoise correction. The second continuum is C-PCM, with 1.2 times the van der Waals radii (1.32 Å for H, and at least 2.4 Å for metals) and no surface tensions. The values in a vacuum are on the same structures. There most ions with two or more negative charges don't bind their last electrons, which only the basis holds in. CCSD(T) is a composite estimate of its basis limit in a vacuum, with ωB97M-V's solvation energy added: Hartree–Fock in quadruple zeta, MP2's correlation extrapolated from triple and quadruple zeta (both by PySCF), and Psi4's DLPNO-CCSD(T) less its local MP2 in triple zeta, with its normal cut-offs, but for a tight one on pairs and looser ones on triples. The bases are jun-cc-pV(n+d)Z for H, B to F and Al to Cl, cc-pwCVnZ for the d block, and aug-cc-pwCVnZ less its highest diffuse shell for the heavier p block, with core potentials from Cu on. The d block's outer cores and the heavier p block's d shells are correlated, and other cores are frozen. On 14 small reactions of ours, the local approximation was 0.014 eV (0.6% of their mean size) from canonical CCSD(T) on average, and at most 0.04 eV (3%), and bound every complex a little too weakly.", "charges_and_bond_orders": "Charges, Wiberg's bond orders (both in intrinsic atomic orbitals) and frontier levels are ωB97M-V's in SMD. Atoms are numbered by their lines in that point's own structure, and angles are in degrees.", "free_energies": "A free energy adds to each method's energy the zero-point and thermal terms of a rigid rotor and harmonic oscillator, with Grimme's free-rotor entropy for soft modes, at 1 mol/L. Each state is the lowest arrangement that was found for it, with no symmetry number or entropy of conformers, so values are for one bond. Changes of conformer and of hydrogen bonds, the moves of protons away from an intermediate's centre or within the reactants' and products' complexes, and a metal's uptake of water are all taken to be fast.", "barriers_and_rates": "The barrier is the largest rise in free energy along the path, from the separate reactants, their complex, or any intermediate that is reached before that rise's top. B3LYP-D4, with estimated thermal terms, judges which minima off the path are so reached. But where such a minimum seemed deep enough to raise the barrier, and its way in lay within about 30 kJ/mol of that top, ωB97M-V at 25 °C settles it for all methods. Every method's barrier is along the path that is lowest by ωB97M-V, which needn't be its own lowest. Rates are Eyring's, with no tunnelling or recrossing. The continuum is that of pure water at 25 °C at every temperature, which is a rough stand-in for a hot or concentrated bath, and its own entropy is counted in the energy. Bringing molecules together costs a gas's entropy here, so a barrier from the separate reactants probably grows too fast with temperature, by roughly 15 kJ/mol in 100 K, and these rates give no reliable activation energy."}, "known_errors": "These calculations missed their check against measurements, in every method. On 31 measured rates of molecules in water, ωB97M-V's barriers are 13 kJ/mol (17%) off on average, which is over a hundredfold in rate. It orders 49 of 53 clearly different pairs of molecules' rates rightly, but its differences are about as far off as the measured ones are large. Against 19 etch rates of Si, Ge and their compounds, each taken as one site's barrier, it's 27 kJ/mol (30%) off, and orders only 16 of 21 clear pairs rightly, so it doesn't predict selectivities. Its 22 activation energies are 30 kJ/mol (51%) too low on average. No molecule tested an oxidation, fluoride's attack on Si, or any bond of Si or Ge but Si–O, and nothing tested HfO₂, ZrO₂, a low-k film or any III–V compound but AlN. For Si–Si and Si–H bonds, ωB97M-V's barriers are 4 kJ/mol (5%) off on average against five etch rates of silicon, in baths with no oxidant. Water's own path also runs in such a bath, so a barrier above water's doesn't mean that this etchant slows the step. In our own tests, three new searches in place of the one, with an earlier and less thorough way of following them up, moved 102 barriers by 4 kJ/mol (6%) on average, 13 of them by over 10, and by at most 26. Converging and vibrating the structures again in a triple-zeta basis on every atom moved 21 smaller cases' barriers by 1.2 kJ/mol (1.4%) on average, and by at most 4. The forces leave out the grid's response. Adding it, on a finer grid, moved 34 structures' free energies by 0.3 kJ/mol on average (0.4% of a typical barrier), and by at most 3.", "separate_reactants": {"about": "The zero of every level is the cluster alone at 1 mol/L, and the etchant together with its waters at 1 mol/L, each in the continuum. That leaves out the coming together of C₄H₁₂N⁺ and OH⁻ from a dilute bath, whose free energy is +6 kJ/mol by ωB97M-V at 1 mol/L, from three waters round each.", "cluster": {"centre": "Si2", "centre's_charge": 1.17, "centre's_neighbours": [{"atoms": "Si2–Si11", "group": "SiH(Si)(Si), which leaves", "length_ang": 2.345, "bond_order": 0.93, "charge": -0.03}, {"atoms": "Si2–O1", "group": "OH", "length_ang": 1.651, "bond_order": 0.8, "charge": -0.89, "hydrogen_bonds_accepted": 0, "angle_from_the_leaving_atom": 107}, {"atoms": "Si2–F3", "group": "F", "length_ang": 1.641, "bond_order": 0.6, "charge": -0.59, "hydrogen_bonds_accepted": 0, "angle_from_the_leaving_atom": 108}, {"atoms": "Si2–Si4", "group": "SiH(Si)(Si)", "length_ang": 2.351, "bond_order": 0.92, "charge": -0.05, "angle_from_the_leaving_atom": 113}], "highest_filled_eV": -9.118, "lowest_empty_eV": 0.292}, "etchant_with_its_waters": {"molecules": "C₄H₁₂N⁺ + OH⁻ + 3 H₂O", "highest_filled_eV": -9.823}}, "mechanism": "associative: the centre takes a new group, and the bond breaks afterwards", "lowest_path_found": [{"point": "the reactants' complex", "molecules": "Si₁₀H₁₄OF⁻ + C₄H₁₂N⁺ + 4 H₂O", "free_energy_at_25_C_kJ_per_mol": {"ωB97M-V": -35.6, "PBE0-D3(BJ)": -36.5, "r²SCAN-D4": -35.4, "LC-ωPBE-D3(BJ)": -31.9, "ωB97M-V in C-PCM": -35.9}, "energy_without_thermal_terms_by_ωB97M-V_kJ_per_mol": -107.5, "centre": "Si2", "centre's_charge": 1.19, "centre's_neighbours": [{"atoms": "Si2–Si11", "group": "SiH(Si)(Si), which leaves", "length_ang": 2.369, "bond_order": 0.88, "charge": -0.07}, {"atoms": "Si2–O1", "group": "O", "length_ang": 1.589, "bond_order": 1.01, "charge": -1.05, "hydrogen_bonds_accepted": 2, "angle_from_the_leaving_atom": 114}, {"atoms": "Si2–F3", "group": "F", "length_ang": 1.66, "bond_order": 0.56, "charge": -0.61, "hydrogen_bonds_accepted": 0, "angle_from_the_leaving_atom": 104}, {"atoms": "Si2–Si4", "group": "SiH(Si)(Si)", "length_ang": 2.368, "bond_order": 0.88, "charge": -0.07, "angle_from_the_leaving_atom": 110}]}, {"point": "saddle 1", "what": "Between the two ends of its descents, Si2–O19 forms, H50 moves from O19 to O20 and H53 moves from O20 to O1.", "unstable_mode_per_cm": "798i", "that_mode_mostly_changes": ["O19–H50", "O20–H50"], "free_energy_at_25_C_kJ_per_mol": {"ωB97M-V": 20.2, "PBE0-D3(BJ)": 24.8, "r²SCAN-D4": 17.2, "LC-ωPBE-D3(BJ)": 25.2, "ωB97M-V in C-PCM": 15.2}, "energy_without_thermal_terms_by_ωB97M-V_kJ_per_mol": -47.4, "centre": "Si2", "centre's_charge": 1.18, "centre's_neighbours": [{"atoms": "Si2–Si11", "group": "SiH(Si)(Si), which leaves", "length_ang": 2.355, "bond_order": 0.9, "charge": -0.01}, {"atoms": "Si2–O1", "group": "OH", "length_ang": 1.645, "bond_order": 0.81, "charge": -0.92, "hydrogen_bonds_accepted": 0, "angle_from_the_leaving_atom": 122}, {"atoms": "Si2–F3", "group": "F", "length_ang": 1.677, "bond_order": 0.53, "charge": -0.62, "hydrogen_bonds_accepted": 0, "angle_from_the_leaving_atom": 98}, {"atoms": "Si2–Si4", "group": "SiH(Si)(Si)", "length_ang": 2.357, "bond_order": 0.9, "charge": -0.03, "angle_from_the_leaving_atom": 112}, {"atoms": "Si2–O19", "group": "OH", "length_ang": 2.592, "bond_order": 0.13, "charge": -0.83, "hydrogen_bonds_accepted": 2, "angle_from_the_leaving_atom": 81}], "other_changing_bonds": [{"atoms": "O19–H50", "length_ang": 1.231, "bond_order": 0.41}, {"atoms": "O20–H50", "length_ang": 1.19, "bond_order": 0.45}]}, {"point": "intermediate 1", "what": "an adduct", "molecules": "Si₁₀H₁₆O₂F⁻ + C₄H₁₂N⁺ + 3 H₂O", "free_energy_at_25_C_kJ_per_mol": {"ωB97M-V": -35.1, "PBE0-D3(BJ)": -19.9, "r²SCAN-D4": -21.6, "LC-ωPBE-D3(BJ)": -27.9, "ωB97M-V in C-PCM": -35.7}, "energy_without_thermal_terms_by_ωB97M-V_kJ_per_mol": -111.8, "centre": "Si2", "centre's_charge": 1.18, "centre's_neighbours": [{"atoms": "Si2–Si11", "group": "SiH(Si)(Si), which leaves", "length_ang": 2.363, "bond_order": 0.88, "charge": -0.03}, {"atoms": "Si2–O1", "group": "OH", "length_ang": 1.703, "bond_order": 0.69, "charge": -0.86, "hydrogen_bonds_accepted": 1, "angle_from_the_leaving_atom": 121}, {"atoms": "Si2–F3", "group": "F", "length_ang": 1.865, "bond_order": 0.36, "charge": -0.64, "hydrogen_bonds_accepted": 1, "angle_from_the_leaving_atom": 88}, {"atoms": "Si2–Si4", "group": "SiH(Si)(Si)", "length_ang": 2.362, "bond_order": 0.88, "charge": -0.04, "angle_from_the_leaving_atom": 112}, {"atoms": "Si2–O13", "group": "OH", "length_ang": 1.771, "bond_order": 0.56, "charge": -0.89, "hydrogen_bonds_accepted": 1, "angle_from_the_leaving_atom": 96}]}, {"point": "saddle 2", "what": "Between the two ends of its descents, Si2–Si11 breaks.", "unstable_mode_per_cm": "61i", "that_mode_mostly_changes": ["Si2–Si11"], "free_energy_at_25_C_kJ_per_mol": {"ωB97M-V": -34.0, "PBE0-D3(BJ)": -24.5, "r²SCAN-D4": -25.5, "LC-ωPBE-D3(BJ)": -12.2, "ωB97M-V in C-PCM": -40.4}, "energy_without_thermal_terms_by_ωB97M-V_kJ_per_mol": -109.8, "centre": "Si2", "centre's_charge": 1.49, "centre's_neighbours": [{"atoms": "Si2–Si11", "group": "SiH(Si)(Si), which leaves", "length_ang": 3.026, "bond_order": 0.31, "charge": -0.36}, {"atoms": "Si2–O1", "group": "OH", "length_ang": 1.668, "bond_order": 0.72, "charge": -0.9, "hydrogen_bonds_accepted": 0, "angle_from_the_leaving_atom": 84}, {"atoms": "Si2–F3", "group": "F", "length_ang": 1.677, "bond_order": 0.53, "charge": -0.63, "hydrogen_bonds_accepted": 0, "angle_from_the_leaving_atom": 176}, {"atoms": "Si2–Si4", "group": "SiH(Si)(Si)", "length_ang": 2.339, "bond_order": 0.89, "charge": -0.06, "angle_from_the_leaving_atom": 85}, {"atoms": "Si2–O21", "group": "OH", "length_ang": 1.655, "bond_order": 0.73, "charge": -0.89, "hydrogen_bonds_accepted": 1, "angle_from_the_leaving_atom": 82}]}, {"point": "intermediate 2", "what": "an intermediate with the bond broken and a new group on the centre", "molecules": "Si₁₀H₁₆O₂F⁻ + C₄H₁₂N⁺ + 3 H₂O", "free_energy_at_25_C_kJ_per_mol": {"ωB97M-V": -56.6, "PBE0-D3(BJ)": -47.1, "r²SCAN-D4": -49.8, "LC-ωPBE-D3(BJ)": -32.2, "ωB97M-V in C-PCM": -70.3}, "energy_without_thermal_terms_by_ωB97M-V_kJ_per_mol": -124.3, "centre": "Si2", "centre's_charge": 1.59, "centre's_neighbours": [{"atoms": "Si2–Si11", "group": "SiH(Si)(Si), which leaves", "length_ang": 4.299, "bond_order": 0, "charge": -0.41}, {"atoms": "Si2–O1", "group": "OH", "length_ang": 1.637, "bond_order": 0.76, "charge": -0.89, "hydrogen_bonds_accepted": 1, "angle_from_the_leaving_atom": 40}, {"atoms": "Si2–F3", "group": "F", "length_ang": 1.636, "bond_order": 0.6, "charge": -0.6, "hydrogen_bonds_accepted": 0, "angle_from_the_leaving_atom": 130}, {"atoms": "Si2–Si4", "group": "SiH(Si)(Si)", "length_ang": 2.332, "bond_order": 0.91, "charge": -0.07, "angle_from_the_leaving_atom": 77}, {"atoms": "Si2–O13", "group": "OH", "length_ang": 1.624, "bond_order": 0.82, "charge": -0.93, "hydrogen_bonds_accepted": 0, "angle_from_the_leaving_atom": 118}]}, {"point": "saddle 3", "what": "Between the two ends of its descents, H51 moves from O19 to Si11.", "unstable_mode_per_cm": "1019i", "that_mode_mostly_changes": ["O19–H51", "Si11–H51"], "free_energy_at_25_C_kJ_per_mol": {"ωB97M-V": -41.0, "PBE0-D3(BJ)": -35.4, "r²SCAN-D4": -46.9, "LC-ωPBE-D3(BJ)": -23.7, "ωB97M-V in C-PCM": -46.3}, "energy_without_thermal_terms_by_ωB97M-V_kJ_per_mol": -102.0, "centre": "Si2", "centre's_charge": 1.57, "centre's_neighbours": [{"atoms": "Si2–Si11", "group": "SiH(Si)(Si), which leaves", "length_ang": 4.22, "bond_order": 0, "charge": -0.21}, {"atoms": "Si2–O1", "group": "OH", "length_ang": 1.638, "bond_order": 0.8, "charge": -0.93, "hydrogen_bonds_accepted": 0, "angle_from_the_leaving_atom": 119}, {"atoms": "Si2–F3", "group": "F", "length_ang": 1.646, "bond_order": 0.58, "charge": -0.6, "hydrogen_bonds_accepted": 0, "angle_from_the_leaving_atom": 130}, {"atoms": "Si2–Si4", "group": "SiH(Si)(Si)", "length_ang": 2.336, "bond_order": 0.9, "charge": -0.07, "angle_from_the_leaving_atom": 81}, {"atoms": "Si2–O19", "group": "OH", "length_ang": 1.615, "bond_order": 0.84, "charge": -0.96, "hydrogen_bonds_accepted": 2, "angle_from_the_leaving_atom": 37}], "other_changing_bonds": [{"atoms": "Si11–H51", "length_ang": 1.836, "bond_order": 0.56}, {"atoms": "O19–H51", "length_ang": 1.269, "bond_order": 0.36}]}, {"point": "the products' complex", "molecules": "Si₁₀H₁₆O₂F⁻ + C₄H₁₂N⁺ + 3 H₂O", "free_energy_at_25_C_kJ_per_mol": {"ωB97M-V": -124.3, "PBE0-D3(BJ)": -100.7, "r²SCAN-D4": -114.3, "LC-ωPBE-D3(BJ)": -107.8, "ωB97M-V in C-PCM": -125.9}, "energy_without_thermal_terms_by_ωB97M-V_kJ_per_mol": -193.2, "centre": "Si2", "centre's_charge": 1.58, "centre's_neighbours": [{"atoms": "Si2–Si11", "group": "SiH₂(Si)(Si), which leaves", "length_ang": 4.208, "bond_order": 0, "charge": 0.2}, {"atoms": "Si2–O1", "group": "OH", "length_ang": 1.646, "bond_order": 0.75, "charge": -0.94, "hydrogen_bonds_accepted": 0}, {"atoms": "Si2–F3", "group": "F", "length_ang": 1.655, "bond_order": 0.56, "charge": -0.61, "hydrogen_bonds_accepted": 0}, {"atoms": "Si2–Si4", "group": "SiH(Si)(Si)", "length_ang": 2.354, "bond_order": 0.85, "charge": -0.1}, {"atoms": "Si2–O13", "group": "O", "length_ang": 1.582, "bond_order": 1.0, "charge": -1.07, "hydrogen_bonds_accepted": 2}]}], "barrier": {"at_25_C_kJ_per_mol": {"ωB97M-V": 55.9, "PBE0-D3(BJ)": 61.3, "r²SCAN-D4": 52.7, "LC-ωPBE-D3(BJ)": 57.1, "ωB97M-V in C-PCM": 51.1}, "range_over_the_methods_kJ_per_mol": 10.2, "that_range_as_percent_of_ωB97M-V's_barrier": 18, "by_ωB97M-V_it_runs": "from the reactants' complex to saddle 1", "its_parts_by_ωB97M-V_kJ_per_mol": {"energy_in_a_vacuum": 91.1, "the_continuum": -31.0, "zero_point_energy": -10.4, "thermal_enthalpy": -4.1, "minus_T_times_entropy": 10.3}, "the_same_rise_by_the_structures'_B3LYP-D4_kJ_per_mol": 63.4}, "rates": [{"celsius": 25, "barrier_by_ωB97M-V_kJ_per_mol": 55.9, "log10_of_the_rate_per_second_with_1_mol_per_L_of_etchant_with_its_parts_together": {"ωB97M-V": 3.0, "PBE0-D3(BJ)": 2.1, "r²SCAN-D4": 3.6, "LC-ωPBE-D3(BJ)": 2.8, "ωB97M-V in C-PCM": 3.8}}, {"celsius": 80, "barrier_by_ωB97M-V_kJ_per_mol": 57.3, "log10_of_the_rate_per_second_with_1_mol_per_L_of_etchant_with_its_parts_together": {"ωB97M-V": 4.4, "PBE0-D3(BJ)": 3.6, "r²SCAN-D4": 4.9, "LC-ωPBE-D3(BJ)": 4.2, "ωB97M-V in C-PCM": 5.1}}], "net_reaction": {"about": "That bond's reaction with the neutral reagent, between separate molecules in the continuum with no explicit water, each at 1 mol/L but for water, which is pure. Against eight measured equilibria, ωB97M-V's net reactions are 28 kJ/mol (109%) too favourable for the four in which HF replaces a borate's OH, and 6 (47%) off on average for the rest.", "smiles": "O + O[Si]1(F)[SiH]2[SiH2][SiH]3[SiH2][SiH]([SiH2]2)[SiH2][SiH]1[SiH2]3 >> O[Si](O)(F)[SiH]1[SiH2][SiH]2[SiH2][SiH2][SiH2][SiH]([SiH2]2)[SiH2]1", "free_energy_at_25_C_kJ_per_mol": {"ωB97M-V": -79.3, "PBE0-D3(BJ)": -57.9, "r²SCAN-D4": -75.4, "LC-ωPBE-D3(BJ)": -62.8, "CCSD(T)": -70.1, "ωB97M-V in C-PCM": -79.3}, "energy_without_thermal_terms_by_ωB97M-V_kJ_per_mol": -103.6}, "starts_in_the_search": 9347, "series": ["A bond on an edge of a ten-atom cage cut from silicon and capped with H, as on a (100) face, in which what changes is the centre's groups", "Si(OH)F–Si on an edge of a ten-atom cage cut from silicon and capped with H, as on a (100) face with each etchant"], "structures_ang": {"the separate cluster": ["O 1.305 3.374 -0.833", "Si 0.378 2.084 -1.282", "F -0.307 2.451 -2.728", "Si 1.627 0.115 -1.586", "Si 2.592 -0.420 0.487", "Si 0.909 -0.690 2.102", "Si -0.546 -2.404 1.425", "Si -1.532 -1.852 -0.633", "Si 0.149 -1.584 -2.251", "Si -2.754 0.138 -0.391", "Si -1.330 1.868 0.309", "Si -0.308 1.303 2.346", "H 2.168 3.522 -1.252", "H 2.679 0.344 -2.618", "H 3.526 0.664 0.897", "H 3.372 -1.682 0.364", "H 1.534 -1.048 3.409", "H 0.208 -3.681 1.294", "H -1.606 -2.597 2.453", "H -2.453 -2.946 -1.059", "H -0.456 -1.234 -3.565", "H 0.896 -2.862 -2.410", "H -3.392 0.508 -1.685", "H -3.831 -0.058 0.618", "H -2.070 3.157 0.424", "H -1.351 1.124 3.393", "H 0.595 2.406 2.774"], "the reactants' complex": ["O -0.533 -2.302 0.432", "Si 0.142 -1.954 1.828", "F 0.111 -3.271 2.838", "Si 2.434 -1.393 1.631", "Si 2.583 0.617 0.429", "Si 1.424 2.320 1.556", "Si 2.421 2.612 3.662", "Si 2.267 0.621 4.898", "Si 3.407 -1.074 3.742", "Si 0.012 0.016 5.152", "Si -0.989 -0.268 3.048", "Si -0.832 1.787 1.927", "O -3.481 -2.434 -2.676", "C -1.214 0.273 -1.951", "N -0.793 1.211 -3.042", "C 0.375 0.629 -3.780", "C -0.401 2.528 -2.445", "C -1.934 1.412 -3.993", "O -3.037 -1.762 -0.076", "O 0.906 -2.509 -1.762", "O -0.963 -3.075 -3.760", "H 1.238 -1.615 -1.931", "H 3.183 -2.457 0.897", "H 2.027 0.430 -0.939", "H 4.006 1.036 0.278", "H 1.521 3.592 0.780", "H 3.853 2.993 3.505", "H 1.738 3.717 4.394", "H 2.889 0.820 6.240", "H 3.349 -2.339 4.527", "H 4.843 -0.698 3.606", "H -0.695 1.073 5.931", "H -0.070 -1.247 5.939", "H -2.429 -0.620 3.234", "H -1.423 2.865 2.771", "H -1.588 1.761 0.649", "H -3.350 -2.218 -1.715", "H -1.468 -0.691 -2.402", "H -0.382 0.157 -1.250", "H -2.083 0.700 -1.441", "H 0.070 -0.331 -4.211", "H 0.670 1.330 -4.571", "H 1.197 0.485 -3.071", "H 0.443 2.364 -1.766", "H -1.259 2.931 -1.895", "H -0.112 3.207 -3.256", "H -2.215 0.437 -4.409", "H -1.608 2.090 -4.790", "H -2.775 1.847 -3.439", "H -2.076 -1.979 0.147", "H -3.565 -2.276 0.552", "H 0.366 -2.422 -0.917", "H -4.051 -3.217 -2.681", "H -0.311 -2.863 -3.052", "H -1.837 -2.849 -3.372"], "saddle 1": ["O -1.861 -2.648 -1.999", "Si -2.446 -1.765 -0.740", "F -3.982 -2.438 -0.714", "Si -1.769 -2.285 1.456", "Si -0.280 -0.742 2.396", "Si -1.151 1.430 2.219", "Si -3.166 1.502 3.423", "Si -4.693 -0.014 2.481", "Si -3.763 -2.165 2.697", "Si -5.085 0.629 0.250", "Si -3.081 0.490 -0.977", "Si -1.641 2.053 0.009", "O 0.070 0.731 -3.231", "C 4.662 1.306 -1.539", "N 3.805 0.866 -0.392", "C 4.537 1.086 0.897", "C 2.535 1.662 -0.385", "C 3.483 -0.591 -0.541", "O -0.088 -0.729 -1.026", "O 0.781 -2.694 -2.116", "O 1.975 -1.179 -4.063", "H 0.489 -0.411 -0.321", "H -1.199 -3.663 1.537", "H -0.085 -1.053 3.841", "H 1.057 -0.819 1.747", "H -0.183 2.402 2.808", "H -3.724 2.884 3.384", "H -2.921 1.155 4.851", "H -5.973 0.047 3.248", "H -3.508 -2.403 4.147", "H -4.734 -3.197 2.242", "H -6.151 -0.225 -0.344", "H -5.604 2.028 0.276", "H -3.342 0.849 -2.402", "H -0.403 2.293 -0.772", "H -2.364 3.357 0.088", "H 0.324 1.634 -2.993", "H 4.109 1.136 -2.471", "H 4.888 2.372 -1.417", "H 5.586 0.716 -1.531", "H 5.465 0.502 0.875", "H 4.760 2.156 0.993", "H 3.895 0.754 1.721", "H 1.920 1.328 0.459", "H 2.787 2.723 -0.278", "H 2.008 1.485 -1.329", "H 4.423 -1.155 -0.532", "H 2.957 -0.736 -1.491", "H 2.845 -0.893 0.296", "H 0.455 -1.722 -1.513", "H -0.006 0.245 -2.354", "H 1.205 -3.303 -1.495", "H -0.870 -2.762 -2.095", "H 1.654 -1.827 -3.388", "H 1.398 -0.403 -3.894"], "intermediate 1": ["O -1.426 -1.639 -1.007", "Si -0.887 -0.041 -1.240", "F -1.179 0.185 0.588", "Si 1.311 0.742 -0.872", "Si 2.010 2.019 -2.712", "Si 0.477 3.756 -3.103", "Si 0.454 5.135 -1.200", "Si -0.241 3.899 0.673", "Si 1.316 2.166 0.990", "Si -2.430 3.169 0.234", "Si -2.419 1.721 -1.610", "Si -1.706 2.966 -3.467", "O -0.547 -0.365 -2.948", "C -0.854 -3.364 2.193", "N 0.556 -3.057 2.600", "C 0.560 -2.461 3.975", "C 1.362 -4.321 2.600", "C 1.154 -2.081 1.632", "O -1.861 0.362 3.182", "O 0.399 -3.643 -1.733", "O 1.492 -1.956 -3.717", "H -1.717 -1.796 -0.097", "H 2.303 -0.356 -0.655", "H 2.151 1.182 -3.937", "H 3.343 2.643 -2.462", "H 0.923 4.563 -4.279", "H -0.466 6.287 -1.420", "H 1.817 5.696 -0.969", "H -0.240 4.799 1.866", "H 2.650 2.815 1.162", "H 1.036 1.433 2.254", "H -3.020 2.524 1.440", "H -3.250 4.388 -0.037", "H -3.813 1.239 -1.869", "H -2.584 4.149 -3.707", "H -1.742 2.145 -4.711", "H -1.299 -0.715 -3.449", "H -0.839 -3.797 1.187", "H -1.276 -4.077 2.911", "H -1.428 -2.431 2.198", "H 1.597 -2.249 4.259", "H 0.112 -3.182 4.669", "H -0.027 -1.535 3.953", "H 1.345 -4.744 1.588", "H 2.389 -4.078 2.896", "H 0.913 -5.020 3.315", "H 2.177 -1.852 1.954", "H 0.539 -1.175 1.631", "H 1.158 -2.536 0.636", "H -2.430 1.145 3.225", "H -1.605 0.302 2.236", "H 0.902 -3.163 -2.426", "H -0.268 -2.979 -1.447", "H 0.780 -1.314 -3.452", "H 2.326 -1.504 -3.522"], "saddle 2": ["O -1.382 3.041 -1.839", "Si -0.779 1.986 -0.696", "F -1.200 2.973 0.593", "Si 1.533 1.960 -0.347", "Si 2.549 -0.131 0.011", "Si 3.001 -1.360 -1.931", "Si 4.315 -0.031 -3.348", "Si 3.081 1.857 -3.993", "Si 2.633 3.125 -2.071", "Si 1.028 1.166 -4.890", "Si -0.192 0.245 -3.101", "Si 0.919 -1.814 -2.903", "O -4.477 -1.708 0.922", "C 0.563 -1.586 4.043", "N -0.660 -0.904 3.506", "C -1.129 -1.619 2.273", "C -0.329 0.519 3.170", "C -1.745 -0.933 4.540", "O -2.561 -1.781 -1.026", "O -3.756 0.877 1.479", "O -1.732 0.694 -0.296", "H -1.253 2.767 -2.759", "H 1.842 2.742 0.899", "H 1.713 -0.951 0.931", "H 3.821 0.153 0.740", "H 3.764 -2.587 -1.547", "H 5.579 0.367 -2.662", "H 4.707 -0.814 -4.556", "H 3.902 2.684 -4.929", "H 1.827 4.326 -2.436", "H 3.919 3.635 -1.507", "H 0.365 2.397 -5.426", "H 1.306 0.320 -6.096", "H -1.463 -0.180 -3.811", "H 0.216 -2.737 -1.956", "H 1.129 -2.621 -4.147", "H -5.339 -1.797 0.489", "H 0.304 -2.622 4.288", "H 1.342 -1.557 3.272", "H 0.894 -1.051 4.941", "H -1.351 -2.659 2.540", "H -2.028 -1.118 1.905", "H -0.335 -1.576 1.521", "H 0.003 1.024 4.084", "H -1.225 1.001 2.767", "H 0.470 0.521 2.422", "H -1.386 -0.412 5.436", "H -2.628 -0.428 4.131", "H -1.977 -1.979 4.772", "H -1.831 -2.414 -0.952", "H -3.809 -1.835 0.201", "H -2.403 0.840 0.426", "H -3.508 0.930 2.414", "H -2.156 -0.898 -0.843", "H -4.091 -0.047 1.354"], "intermediate 2": ["O -0.533 0.141 -1.791", "Si -2.097 -0.110 -1.378", "F -2.856 -0.113 -2.827", "Si -2.518 -2.139 -0.310", "Si -1.950 -2.032 1.975", "Si -0.014 -3.189 2.623", "Si -0.054 -5.289 1.580", "Si 0.271 -4.975 -0.720", "Si -1.639 -3.917 -1.583", "Si 2.181 -3.663 -1.105", "Si 1.831 -1.480 -0.294", "Si 1.924 -2.022 1.996", "O -2.744 1.102 -0.513", "C 2.363 2.347 1.789", "N 1.028 2.698 1.206", "C 0.027 1.647 1.580", "C 0.580 4.025 1.739", "C 1.143 2.771 -0.288", "O -2.415 3.678 -1.012", "O 0.517 1.848 -3.634", "O -0.808 4.170 -3.140", "H 0.199 -0.352 -1.279", "H -4.006 -2.276 -0.359", "H -1.863 -0.598 2.370", "H -3.112 -2.606 2.717", "H -0.108 -3.377 4.104", "H -1.342 -5.995 1.846", "H 1.034 -6.148 2.132", "H 0.357 -6.310 -1.390", "H -1.366 -3.403 -2.957", "H -2.730 -4.926 -1.717", "H 3.340 -4.446 -0.563", "H 2.381 -3.681 -2.591", "H 3.249 -0.953 -0.448", "H 1.962 -0.809 2.871", "H 3.077 -2.858 2.464", "H -0.133 4.834 -2.932", "H 3.082 3.126 1.509", "H 2.674 1.376 1.387", "H 2.263 2.292 2.880", "H -0.023 1.587 2.673", "H -0.946 1.926 1.163", "H 0.354 0.690 1.157", "H 0.497 3.952 2.829", "H 1.324 4.782 1.462", "H -0.393 4.266 1.296", "H 1.480 1.796 -0.656", "H 0.160 3.013 -0.702", "H 1.870 3.551 -0.543", "H -2.601 2.068 -0.740", "H -1.828 3.873 -1.791", "H 0.344 1.479 -4.514", "H 0.133 1.195 -2.999", "H -0.301 3.342 -3.348", "H -3.265 4.090 -1.224"], "saddle 3": ["O 0.037 3.084 0.201", "Si 0.569 2.000 1.308", "F 1.494 2.866 2.360", "Si -1.219 1.220 2.592", "Si -0.356 -0.158 4.299", "Si -0.510 -2.473 3.945", "Si -2.710 -2.941 3.280", "Si -3.062 -2.014 1.154", "Si -3.013 0.323 1.361", "Si -1.434 -2.847 -0.315", "Si 0.717 -2.093 0.292", "Si 1.004 -3.251 2.326", "O 3.511 0.005 2.475", "C 1.229 0.827 -2.941", "N -0.182 0.586 -3.387", "C -0.553 1.588 -4.437", "C -1.104 0.730 -2.214", "C -0.295 -0.797 -3.952", "O 1.546 0.862 0.710", "O 2.007 4.016 -1.406", "O 3.567 1.831 -0.837", "H 0.712 3.470 -0.421", "H -1.763 2.433 3.276", "H 1.066 0.230 4.531", "H -1.098 0.161 5.554", "H -0.251 -3.127 5.265", "H -3.682 -2.387 4.266", "H -2.926 -4.416 3.225", "H -4.433 -2.375 0.681", "H -3.055 0.975 0.022", "H -4.257 0.733 2.076", "H -1.827 -2.437 -1.694", "H -1.566 -4.337 -0.285", "H 1.612 -2.854 -0.663", "H 0.801 -4.731 2.240", "H 2.376 -3.065 2.885", "H 3.030 -0.220 3.285", "H 1.480 0.087 -2.173", "H 1.892 0.722 -3.808", "H 1.292 1.838 -2.528", "H -1.588 1.400 -4.748", "H -0.460 2.592 -4.007", "H 0.129 1.471 -5.287", "H -1.026 1.753 -1.832", "H -0.792 0.021 -1.439", "H -2.127 0.514 -2.543", "H 0.379 -0.877 -4.812", "H -0.011 -1.515 -3.175", "H -1.334 -0.964 -4.261", "H 2.809 0.314 1.856", "H 1.118 -0.313 0.491", "H 2.682 3.309 -1.238", "H 2.391 4.828 -1.042", "H 4.313 1.992 -0.240", "H 2.870 1.410 -0.269"], "the products' complex": ["O -1.273 -0.647 -3.089", "Si -2.287 -0.140 -1.897", "F -3.750 -0.063 -2.667", "Si -2.655 -1.951 -0.439", "Si -1.632 -1.934 1.683", "Si 0.464 -2.978 1.939", "Si 0.569 -4.950 0.671", "Si 0.112 -4.436 -1.575", "Si -2.174 -3.914 -1.632", "Si 1.564 -2.754 -2.344", "Si 1.733 -0.900 -0.913", "Si 2.275 -1.666 1.230", "O -1.953 1.259 -1.236", "C 1.533 3.382 3.101", "N 0.924 2.999 1.786", "C 0.102 1.758 1.960", "C 0.049 4.112 1.295", "C 2.012 2.737 0.788", "O -0.230 2.925 -2.259", "O -3.312 1.911 0.950", "O 0.647 1.048 -3.987", "H 0.444 -0.181 -0.798", "H -4.117 -1.978 -0.126", "H -1.572 -0.542 2.207", "H -2.554 -2.684 2.586", "H 0.621 -3.306 3.388", "H -0.431 -5.943 1.154", "H 1.921 -5.558 0.820", "H 0.349 -5.651 -2.411", "H -2.647 -3.765 -3.037", "H -2.891 -5.084 -1.048", "H 2.924 -3.366 -2.400", "H 1.210 -2.346 -3.730", "H 2.747 0.051 -1.447", "H 2.529 -0.539 2.167", "H 3.500 -2.513 1.188", "H 1.570 0.827 -3.795", "H 2.171 2.559 3.442", "H 0.724 3.562 3.819", "H 2.127 4.293 2.958", "H 0.749 0.964 2.347", "H -0.705 1.971 2.671", "H -0.312 1.474 0.988", "H -0.737 4.289 2.038", "H 0.667 5.010 1.169", "H -0.390 3.813 0.337", "H 2.631 1.912 1.158", "H 1.549 2.470 -0.168", "H 2.612 3.649 0.680", "H -0.735 3.628 -2.692", "H -0.922 2.307 -1.853", "H -2.788 1.661 0.134", "H -0.536 -0.060 -3.400", "H -2.851 1.469 1.678", "H 0.425 1.810 -3.387"]}, "run_times": ["search by a learned potential (OrbMol-v2) plus a model of solvation (55 atoms): 1,299 s on 32 vCPUs (AMD EPYC).", "convergence of saddles, with the descents to their ends, by B3LYP-D4 in C-PCM water, in PySCF, 5 runs (55 atoms): 3,810 to 8,346 s each on 32 vCPUs (AMD EPYC, Intel Xeon).", "relaxation of the lowest candidates by B3LYP-D4 in C-PCM water, in PySCF, 4 runs (55 atoms): 3,540 to 4,634 s each on 32 vCPUs (AMD EPYC, Intel Xeon).", "vibrations by B3LYP-D4 in C-PCM water, in PySCF, 42 runs (27 to 55 atoms): 934 to 5,063 s each on 32 vCPUs (AMD EPYC, Intel Xeon).", "def2-TZVPD single points in PySCF, in four functionals in SMD water, and in ωB97M-V also in C-PCM and a vacuum, 9 runs (55 atoms): 1,178 to 2,549 s each on 32 vCPUs (AMD EPYC, Intel Xeon).", "search by a learned potential (OrbMol-v2) plus a model of solvation, 3 runs (27 to 30 atoms): 46 to 2,044 s each on 16 vCPUs (AMD EPYC, Intel Xeon).", "relaxation of the lowest candidates by B3LYP-D4 in C-PCM water, in PySCF, 2 runs (27 to 30 atoms): 264 to 910 s each on 16 vCPUs (AMD EPYC).", "relaxation of the lowest candidates by B3LYP-D4 in C-PCM water, in PySCF (28 atoms): 419 s on 8 vCPUs (AMD EPYC).", "vibrations by B3LYP-D4 in C-PCM water, in PySCF (28 atoms): 659 s on 16 vCPUs (AMD EPYC).", "search by a learned potential (OrbMol-v2) plus a model of solvation (3 atoms): 10 s on 4 vCPUs (AMD EPYC).", "relaxation of the lowest candidates by B3LYP-D4 in C-PCM water, in PySCF (3 atoms): 17 s on 4 vCPUs (AMD EPYC).", "vibrations by B3LYP-D4 in C-PCM water, in PySCF (3 atoms): 7 s on 4 vCPUs (AMD EPYC).", "def2-TZVPD single points in PySCF, in four functionals in SMD water, and in ωB97M-V also in C-PCM and a vacuum, 2 runs (27 to 30 atoms): 542 to 991 s each on 8 vCPUs (AMD EPYC).", "def2-TZVPD single points in PySCF, in four functionals in SMD water, and in ωB97M-V also in C-PCM and a vacuum, 2 runs (3 to 28 atoms): 18 to 758 s each on 4 vCPUs (AMD EPYC)."]}